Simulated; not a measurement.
{"title": "Selective deposition: binding and first reactions of Hf(MeCp)₂Me(OMe) [methoxo(methyl)bis(methylcyclopentadienyl)hafnium] on amorphous Al₂O₃ with 7.2 F per nm²", "notation": "A star marks what is bound to the surface. MeCp is methylcyclopentadienyl, Me is methyl and OMe is methoxo.", "series": [{"series": "Selective deposition: Hf(MeCp)₂Me(OMe) [methoxo(methyl)bis(methylcyclopentadienyl)hafnium] on each surface", "what_changes": "the surface"}, {"series": "Selective deposition: each precursor on amorphous Al₂O₃ with 7.2 F per nm²", "what_changes": "the precursor"}], "method": {"slab": "The slab was cut from a glass that the learned potential PET-MAD-S 1.6 quenched from the melt, and that r²SCAN+rVV10 relaxed to zero stress. Its lower part is held, and carries three split water molecules. That potential placed the water, and annealed the slab, and r²SCAN+rVV10 then chose among several forms. The top's F atoms took the places of the hydroxyls from four split water molecules. The cell holds 2 copies of that patch, and the counts and areas in its description are for one. For this record DFT relaxed all but the 104 held atoms of the slab's 206 (Al₇₂H₁₂O₁₀₆F₁₆), in a periodic cell of 14.95 by 14.84 Å at 92° (2.22 nm²) that is 35 Å high.", "dft": "Plane-wave PAW DFT, with a cutoff of 570 eV (around which the plane waves fade out), the Γ point alone, Gaussian smearing of 0.01 eV and a dipole correction. Each gas is one molecule in a box, at the same cutoff. Structures were converged on r²SCAN+rVV10's own forces, to 0.03 eV/Å unless a doubt says otherwise, by our optimiser, in which a learned potential only chooses the next point. Each energy is then a single point with a search for lower electronic states, magnetic ones included. The values in HSE06-D3(BJ), optB88-vdW, rev-vdW-DF2 and ωB97M-V are such single points on r²SCAN+rVV10's structures, and not those methods' own minima or saddles.", "search_for_poses": "Poses of the whole molecule were proposed by the learned potential PET-MAD-S 1.6.0 and another learned potential, from 240 starts and by brief heating. DFT relaxed 7 of the lowest. The bound state is the lowest that stayed whole, of those and of the reactions' own starts, and a lower one may exist.", "search_for_reactions": "The sorts of reaction were chosen by rule, from the molecule's groups and the face's sites. Each was searched with the potential PET-MAD (PET-MAD-S 1.6, learned from r²SCAN without spin), with D3(BJ) added, from many docked starts at a few sites of each kind and from the lowest poses, by climbing from half-made bonds and by driving them. A second search with a learned potential proposed further paths. DFT followed the likeliest paths of the likeliest sorts, going by their tops and by how firmly their products are held. A product is its own path's, and a lower one may lie at another site. A saddle has a negative curvature in DFT, and was followed down on both sides. No barrier was searched for between the gas, the bound state and a path's own start. A lower path, or another reaction altogether, may exist.", "warnings": "The optimiser's points go through the program's interface for dynamics, which can warn of a trajectory's energy whenever the search jumps to an unrelated structure. A real change of electronic state at a given structure shows against its single point, and is then listed as a doubt.", "states": "All of these are r²SCAN+rVV10's, unless a key names another method. An atom's number is its place in the cell, and a bonded neighbour is any atom within about 1.3 times the sum of the covalent radii, which at a saddle can be a mere contact. Energies count from the surface before the step, with any arriving gas far away. An imaginary wavenumber is from DFT's curvature along a direction that the optimiser's model gave, so its size is a lower limit. A slab's gap and edges are those of the whole thin slab at its k-points, surface states and underside included, so they aren't the material's own. Where a molecule has no bound empty level, its LUMO is a state of its box. The dipole is the whole cell's, and is positive where its positive end is on top. Lists of vibrations hold the other atoms still, and so can give a smaller imaginary one. Positions are those of the molecule and the atoms that hold it, with the vacuum along +z."}, "known_errors": ["This method's transition states missed our check against measurements: r²SCAN+rVV10 put 18 of 19, mostly of small molecules on silicon and metals, lower against the gas than experiments do, and was off by 0.38 eV on average (76% of their mean size, or 3.7 decades in a rate at 250 °C), and rev-vdW-DF2 by 0.30 eV (59%). A second check judged r²SCAN+rVV10's mean errors by pass marks that we fixed beforehand. Its measurements are mostly of small molecules, and its desorptions mostly of weakly bound ones, near 200 K. The 55 free-energy barriers to desorption from metals were 22% off, mostly too high, which passes, but is no better than guessing one value for all (rev-vdW-DF2 was 30% off, mostly too low, and misses). Without Au and Ag r²SCAN+rVV10's error is 32%, which would miss. The 31 on bare oxides and graphite were 18% off, which passes (rev-vdW-DF2 was 29% off, and misses). The 20 prefactors of desorption were 1.5 decades off, mostly too high, which only just passes, but is no better than guessing one value for all. The 16 free-energy barriers to a first reaction on metals were 26% off, mostly too low, which misses (rev-vdW-DF2 was 26% off, mostly too low, and misses). The 14 free-energy barriers to a layer's decomposition on metals were 51% off, mostly too high, which misses, and is no better than guessing one value for all (rev-vdW-DF2 was 50% off, and misses). The worst was four times too high, in a perfect layer that left its fragments no free site, and 3 more layers gave no value. The 10 chances that a precursor reacts at a collision were 4.2 decades off, too high in 8, which misses, and is no better than guessing one value for all (rev-vdW-DF2 was 4.0 decades off, too high in 8, and misses). About half of those references are our estimates from the dose that saturates a face, whereas the calculation is for its best site. The 12 chances that H₂ or CH₄ reacts at a collision with a metal were 1.6 decades off, too high in 12, which passes (rev-vdW-DF2 was 1.0 decades off, too high in 10, and passes). The 43 full layers' densities were 27% off, which misses. On metals the outcome was right for 42 of 43 molecules that react on heating, and 18 of 27 that leave whole, which misses. Another 5 of its slowest cases hadn't ended. No rate was checked for a precursor of Mo, Ru or Hf, on a native oxide, or for any precursor on a layer.", "In r²SCAN+rVV10, 39 bound states moved by 0.02 eV on average (1% of the binding), and by 0.2 eV at most. The tops of 34 fastest reactions moved by 0.11 eV (11% of the barrier): four were lower by 0.1 to 0.5 eV, and three were higher, the worst by 0.8 and 1.2 eV. Once a slower reaction's top fell by 0.5 eV, which made it the fastest. Both searches share their potentials and their rules for sites, so they can miss the same path.", "Outside the rates, energies are electronic ones, extrapolated to no smearing, with no zero-point, thermal or entropy terms and no spin–orbit coupling. They hold for this slab and coverage, and the slab's size wasn't varied for this case.", "The face is one ideal slab, without steps, defects or impurities other than any that its description names, and it carries one such molecule in each cell.", "These are calculated steps on ideal slabs, and no forecast of whether or where a film grows, even where the methods agree. A rule that we built on such steps called 22 of 50 published cases of selective deposition rightly (44%), where always saying “no selectivity” gets 25.", "The fluorinated Al₂O₃ slab isn't in its lowest form. The values here count from the slab as it was prepared, unless they say otherwise."], "doubts": ["This is one patch of 1.1 nm² of one glass, whose sites differ from each other and from other patches'."], "binding": {"value": {"quantity": "adsorption energy, which is negative where it binds. With its sign turned it's the barrier to desorption, if none lies in the way of adsorption", "eV": {"r²SCAN+rVV10": -2.22, "HSE06-D3(BJ)": -2.33, "optB88-vdW": -2.35, "rev-vdW-DF2": -1.99, "ωB97M-V": -2.38}, "agreement": "The slab's 5 methods with dispersion agree on the sign, and span 0.39 eV, or 18% of r²SCAN+rVV10's value."}, "relaxed_poses_above_the_lowest_in_r²SCAN+rVV10_eV": "0.00, 0.05, 0.05, 0.48, 0.50, 0.54, 0.58. These are the relaxations' own energies, before any search for a lower magnetic state.", "held_by": "1 bond between its O and the face's Al", "shortest_distances_Å": {"its O to the face's Al": 1.84}, "its_most_stretched_bond": "Hf–O, by 12%", "states": {"the surface alone": {"bonded_neighbours_Å": {"Al177": "F141 1.79, O161 1.80, O155 1.88, O179 1.88, O111 1.88"}, "bader_charges_e": {"Al177": 2.6}, "gap_eV": {"r²SCAN+rVV10": 4.52, "HSE06-D3(BJ)": 5.56}, "band_edges_from_the_vacuum_eV": {"r²SCAN+rVV10": {"highest_filled": -8.39, "lowest_empty": -3.87}, "HSE06-D3(BJ)": {"highest_filled": -9.28, "lowest_empty": -3.72}}, "dipole_e_Å": -2.7}, "the free molecule": {"bonded_neighbours_Å": {"Hf207": "O239 1.93, 11 C at 2.26 to 2.56", "C238": "H240 1.10, H241 1.10, H242 1.10, O239 1.39", "O239": "C238 1.39, Hf207 1.93"}, "bader_charges_e": {"Hf207": 2.27, "C238": 0.64, "O239": -1.24}, "homo_lumo_gap_eV": {"r²SCAN+rVV10": 4.4, "HSE06-D3(BJ)": 5.19}}, "the bound molecule": {"bonded_neighbours_Å": {"Al177": "F141 1.80, O161 1.84, O239 1.84, O179 1.90, O155 1.97", "Hf207": "O239 2.17, 11 C at 2.26 to 2.58", "C238": "H241 1.09, H242 1.09, H240 1.09, O239 1.46", "O239": "C238 1.46, Al177 1.84, Hf207 2.17"}, "bader_charges_e": {"Al177": 2.61, "Hf207": 2.23, "C238": 0.46, "O239": -1.35, "sum over the atoms from the gas": 0.06}, "gap_eV": {"r²SCAN+rVV10": 2.96, "HSE06-D3(BJ)": 3.55}, "dipole_e_Å": -1.6}}, "vibrations": {"method": "r²SCAN+rVV10, harmonic, with imaginary wavenumbers written as negative", "moving_atoms": "C14H20HfO", "zero_point_energy_less_the_reactants_eV": 0.11, "wavenumbers_per_cm": [3254, 3236, 3233, 3229, 3225, 3217, 3213, 3211, 3151, 3131, 3116, 3108, 3085, 3078, 3078, 3061, 3046, 3026, 3017, 2989, 1525, 1524, 1500, 1499, 1493, 1491, 1485, 1479, 1467, 1451, 1447, 1439, 1438, 1416, 1412, 1406, 1395, 1383, 1381, 1272, 1270, 1263, 1257, 1199, 1189, 1161, 1096, 1091, 1072, 1069, 1060, 1057, 1043, 1039, 994, 985, 963, 956, 952, 937, 928, 900, 895, 872, 869, 854, 837, 836, 821, 677, 645, 642, 633, 632, 622, 619, 567, 555, 463, 363, 356, 345, 340, 331, 319, 309, 305, 294, 283, 262, 239, 225, 215, 193, 168, 162, 153, 142, 124, 100, 94, 78, 71, 64, 45, 26, 22, -56]}, "positions_Å": "F141 5.35 11.14 15.86; O155 7.30 12.70 14.88; O161 5.80 14.63 15.03; Al177 5.49 12.93 15.64; O179 3.63 13.18 15.42; Hf207 6.14 12.15 19.23; C208 4.05 10.98 18.43; C209 3.69 11.51 19.68; C210 2.59 12.51 19.92; C211 4.50 10.88 20.66; C212 5.35 9.96 20.01; C213 5.09 10.03 18.61; H214 3.61 11.26 17.48; H215 2.57 12.81 20.97; H216 1.63 12.07 19.67; H217 2.70 13.41 19.32; H218 4.46 11.08 21.72; H219 6.07 9.31 20.49; H220 5.59 9.46 17.84; C221 8.38 11.84 18.16; C222 8.49 13.07 18.87; C223 8.78 14.40 18.28; C224 8.36 12.77 20.24; C225 8.17 11.37 20.39; C226 8.20 10.80 19.09; H227 8.42 11.73 17.09; H228 9.86 14.52 18.15; H229 8.43 15.22 18.91; H230 8.33 14.51 17.29; H231 8.40 13.49 21.05; H232 8.04 10.84 21.32; H233 8.09 9.75 18.84; C234 5.70 13.60 20.90; H235 6.27 14.53 20.81; H236 4.64 13.87 20.96; H237 5.97 13.17 21.88; C238 5.37 14.64 17.83; O239 5.71 13.28 17.43; H240 5.11 14.66 18.88; H241 4.51 14.99 17.26; H242 6.22 15.30 17.65"}, "reactions": [{"sort": "a swap of its OMe for the face's F", "equation": "F* + Hf(MeCp)₂Me(OMe) → OMe* + Hf(MeCp)₂MeF", "reacting_bonds": {"where_the_path's_search_began": "in place of a F atom bonded to one Al", "bonds_to_form": ["Hf207–F204", "O239–Al149"], "bonds_to_break": ["Hf207–O239"], "bonds_free_to_break_or_stay": ["F204–Al149"]}, "outcome": "One saddle was found on the path.", "doubts": ["Some of these results are doubtful; see the notes after them."], "values": [{"quantity": "barrier, from the bound molecule to the highest saddle", "eV": {"r²SCAN+rVV10": 1.17, "HSE06-D3(BJ)": 1.24, "optB88-vdW": 1.26, "rev-vdW-DF2": 1.21, "ωB97M-V": 1.24}, "agreement": "The slab's 5 methods with dispersion span 0.09 eV, or 8% of r²SCAN+rVV10's value."}, {"quantity": "energy of the highest saddle, from the reactants apart", "eV": {"r²SCAN+rVV10": -1.05, "HSE06-D3(BJ)": -1.08, "optB88-vdW": -1.09, "rev-vdW-DF2": -0.78, "ωB97M-V": -1.14}, "agreement": "The slab's 5 methods with dispersion agree on the sign, and span 0.36 eV, or 34% of r²SCAN+rVV10's value."}, {"quantity": "reaction energy with all the products on the surface, from the reactants apart", "eV": {"r²SCAN+rVV10": -1.38, "HSE06-D3(BJ)": -1.46, "optB88-vdW": -1.43, "rev-vdW-DF2": -1.1, "ωB97M-V": -1.5}, "agreement": "The slab's 5 methods with dispersion agree on the sign, and span 0.40 eV, or 29% of r²SCAN+rVV10's value."}, {"quantity": "reaction energy with the by-product in the gas, from the reactants apart", "eV": {"r²SCAN+rVV10": -0.06, "HSE06-D3(BJ)": -0.07, "optB88-vdW": -0.06, "rev-vdW-DF2": -0.02, "ωB97M-V": -0.07}, "agreement": "The slab's 5 methods with dispersion agree on the sign, and span 0.05 eV, about a value near zero."}, {"quantity": "desorption energy of the by-product, which includes the surface's relaxation afterwards, with no barrier searched for", "eV": {"r²SCAN+rVV10": 1.32, "HSE06-D3(BJ)": 1.39, "optB88-vdW": 1.37, "rev-vdW-DF2": 1.08, "ωB97M-V": 1.42}, "agreement": "The slab's 5 methods with dispersion agree on the sign, and span 0.34 eV, or 26% of r²SCAN+rVV10's value."}], "states": [{"state": "the path's start", "is": "a minimum", "energy_eV": -1.24, "lengths_Å": {"Hf207–F204": 2.2, "O239–Al149": 1.8, "Hf207–O239": 2.34, "F204–Al149": 1.8}, "bonded_neighbours_Å": {"Al149": "F199 1.79, F204 1.80, O239 1.80, O179 1.83, O153 1.96", "F204": "Al149 1.80, Hf207 2.20", "Hf207": "F204 2.20, 11 C at 2.28 to 2.64, O239 2.34", "O239": "C238 1.41, Al149 1.80, Hf207 2.34"}, "bader_charges_e": {"Al149": 2.6, "F204": -0.84, "Hf207": 2.26, "O239": -1.38, "sum over the atoms from the gas": 0.0}, "gap_eV": {"r²SCAN+rVV10": 2.4, "HSE06-D3(BJ)": 3.02}, "dipole_e_Å": -2.13}, {"state": "the saddle", "is": "a saddle", "energy_eV": -1.05, "lengths_Å": {"Hf207–F204": 2.06, "O239–Al149": 1.74, "Hf207–O239": 3.07, "F204–Al149": 1.87}, "angles_deg": {"O239–Hf207–F204": 52, "Al149–F204–Hf207": 128, "Hf207–O239–Al149": 90, "F204–Al149–O239": 85}, "imaginary_wavenumber_per_cm": 33, "bonded_neighbours_Å": {"Al149": "O239 1.74, O179 1.82, O153 1.97, F199 1.78, F204 1.87", "F204": "Al149 1.87, Hf207 2.06", "Hf207": "F204 2.06, 11 C at 2.25 to 2.58", "O239": "C238 1.40, Al149 1.74"}, "bader_charges_e": {"Al149": 2.6, "F204": -0.83, "Hf207": 2.26, "O239": -1.4}, "gap_eV": {"r²SCAN+rVV10": 2.92, "HSE06-D3(BJ)": 3.51}, "dipole_e_Å": -1.74}, {"state": "the path's end", "is": "a minimum", "energy_eV": -1.38, "lengths_Å": {"Hf207–F204": 2.01, "O239–Al149": 1.72, "Hf207–O239": 4.45, "F204–Al149": 1.95}, "bonded_neighbours_Å": {"Al149": "O239 1.72, O179 1.81, O153 1.97, F199 1.77, F204 1.95", "F204": "Al149 1.95, Hf207 2.01", "Hf207": "F204 2.01, 11 C at 2.25 to 2.54", "O239": "C238 1.39, Al149 1.72"}, "bader_charges_e": {"Al149": 2.61, "F204": -0.81, "Hf207": 2.28, "O239": -1.41}, "gap_eV": {"r²SCAN+rVV10": 3.31, "HSE06-D3(BJ)": 3.98}, "dipole_e_Å": -1.24}, {"state": "the surface after the step", "is": "a minimum", "lengths_Å": {"O239–Al149": 1.69}, "bonded_neighbours_Å": {"Al149": "O239 1.69, O179 1.79, O153 1.84, F199 1.73", "O239": "C238 1.41, Al149 1.69"}, "bader_charges_e": {"Al149": 2.59, "O239": -1.42}, "gap_eV": {"r²SCAN+rVV10": 3.37, "HSE06-D3(BJ)": 4.37}, "band_edges_from_the_vacuum_eV": {"r²SCAN+rVV10": {"highest_filled": -7.12, "lowest_empty": -3.74}, "HSE06-D3(BJ)": {"highest_filled": -7.96, "lowest_empty": -3.59}}, "dipole_e_Å": -2.54}, {"state": "the leaving gas", "is": "a molecule of HfC₁₃H₁₇F", "lengths_Å": {"Hf207–F204": 1.93}, "bonded_neighbours_Å": {"F204": "Hf207 1.93", "Hf207": "F204 1.93, 11 C at 2.25 to 2.55"}, "bader_charges_e": {"F204": -0.73, "Hf207": 2.29}, "homo_lumo_gap_eV": {"r²SCAN+rVV10": 4.55, "HSE06-D3(BJ)": 5.37}}], "vibrations_at_its_top": {"method": "r²SCAN+rVV10, harmonic, with imaginary wavenumbers written as negative", "moving_atoms": "C14H20FHfO", "zero_point_energy_less_the_reactants_eV": 0.1, "wavenumbers_per_cm": [3253, 3247, 3236, 3233, 3225, 3211, 3208, 3207, 3146, 3129, 3094, 3088, 3085, 3066, 3030, 3023, 3010, 3001, 2988, 2948, 1528, 1522, 1499, 1498, 1495, 1488, 1479, 1476, 1458, 1452, 1452, 1439, 1433, 1429, 1424, 1404, 1403, 1387, 1381, 1264, 1264, 1260, 1258, 1191, 1184, 1184, 1125, 1099, 1096, 1074, 1070, 1060, 1055, 1050, 1035, 1000, 994, 956, 955, 930, 921, 874, 870, 868, 863, 835, 833, 817, 811, 697, 657, 649, 630, 624, 624, 621, 616, 521, 486, 459, 367, 362, 360, 335, 331, 308, 304, 297, 273, 269, 261, 230, 225, 224, 209, 207, 185, 179, 160, 154, 138, 132, 112, 92, 82, 68, 51, 46, 32, 21, -18]}, "positions_Å": {"the saddle": "Al149 2.25 13.72 16.42; O153 1.05 14.52 15.08; O179 3.60 13.16 15.34; F199 2.17 15.37 17.10; F204 3.40 13.34 17.84; Hf207 2.92 12.72 19.75; C208 1.07 13.50 21.24; C209 1.00 14.39 20.14; C210 -0.19 14.64 19.29; C211 2.22 15.12 20.13; C212 3.00 14.72 21.23; C213 2.30 13.71 21.92; H214 0.29 12.80 21.53; H215 0.07 15.01 18.30; H216 -0.81 15.40 19.77; H217 -0.81 13.74 19.19; H218 2.49 15.86 19.39; H219 3.97 15.10 21.50; H220 2.63 13.20 22.81; C221 1.74 10.54 20.05; C222 2.58 10.30 18.93; C223 2.14 9.85 17.58; C224 3.91 10.42 19.37; C225 3.91 10.67 20.76; C226 2.57 10.72 21.19; H227 0.66 10.52 20.04; H228 2.35 8.78 17.48; H229 2.68 10.38 16.79; H230 1.07 10.00 17.43; H231 4.79 10.31 18.74; H232 4.78 10.79 21.38; H233 2.22 10.89 22.20; C234 5.09 13.21 20.06; H235 5.70 12.53 19.45; H236 5.26 14.23 19.68; H237 5.48 13.17 21.08; C238 -0.18 12.33 16.93; O239 1.15 12.65 17.25; H240 -0.22 11.53 16.18; H241 -0.75 13.20 16.57; H242 -0.70 11.95 17.81", "the surface after the step": "Al149 2.07 13.65 16.15; O153 0.97 14.58 15.02; O179 3.60 13.16 15.37; F199 2.22 15.07 17.12; C238 -0.04 12.15 17.24; O239 1.29 12.29 16.80; H240 -0.32 11.10 17.24; H241 -0.75 12.70 16.61; H242 -0.17 12.53 18.26"}, "notes_on_the_results": {"doubts": ["At the path's start Hf207–O239 parted already. No saddle was located for that, and one may lie higher."]}}, {"sort": "a swap of its Me for the face's F", "equation": "F* + Hf(MeCp)₂Me(OMe) → Me* + Hf(MeCp)₂F(OMe)", "reacting_bonds": {"where_the_path's_search_began": "in place of a F atom bonded to one Al", "bonds_to_form": ["Hf207–F201", "C234–Al168"], "bonds_to_break": ["Hf207–C234"], "bonds_free_to_break_or_stay": ["F201–Al168"]}, "outcome": "One saddle was found on the path. Another proposed path has a saddle 0.13 eV lower in r²SCAN+rVV10, but was passed over, as its product was poorer or its other stages higher or not found.", "doubts": ["Some of these results are doubtful; see the notes after them."], "values": [{"quantity": "barrier, from the bound molecule to the highest saddle", "eV": {"r²SCAN+rVV10": 1.57, "HSE06-D3(BJ)": 1.61, "optB88-vdW": 1.53, "rev-vdW-DF2": 1.49, "ωB97M-V": 1.69}, "agreement": "The slab's 5 methods with dispersion span 0.20 eV, or 13% of r²SCAN+rVV10's value."}, {"quantity": "energy of the highest saddle, from the reactants apart", "eV": {"r²SCAN+rVV10": -0.65, "HSE06-D3(BJ)": -0.71, "optB88-vdW": -0.82, "rev-vdW-DF2": -0.5, "ωB97M-V": -0.69}, "agreement": "The slab's 5 methods with dispersion agree on the sign, and span 0.32 eV, or 49% of r²SCAN+rVV10's value."}, {"quantity": "reaction energy with all the products on the surface, from the reactants apart", "eV": {"r²SCAN+rVV10": -1.23, "HSE06-D3(BJ)": -1.36, "optB88-vdW": -1.44, "rev-vdW-DF2": -1.08, "ωB97M-V": -1.3}, "agreement": "The slab's 5 methods with dispersion agree on the sign, and span 0.36 eV, or 29% of r²SCAN+rVV10's value."}, {"quantity": "reaction energy with the by-product in the gas, from the reactants apart", "eV": {"r²SCAN+rVV10": -0.01, "HSE06-D3(BJ)": -0.09, "optB88-vdW": -0.06, "rev-vdW-DF2": -0.08, "ωB97M-V": -0.02}, "agreement": "The slab's 5 methods with dispersion agree on the sign, and span 0.08 eV."}, {"quantity": "desorption energy of the by-product, which includes the surface's relaxation afterwards, with no barrier searched for", "eV": {"r²SCAN+rVV10": 1.22, "HSE06-D3(BJ)": 1.27, "optB88-vdW": 1.38, "rev-vdW-DF2": 1.0, "ωB97M-V": 1.29}, "agreement": "The slab's 5 methods with dispersion agree on the sign, and span 0.38 eV, or 31% of r²SCAN+rVV10's value."}], "states": [{"state": "the saddle", "is": "a saddle", "energy_eV": -0.65, "lengths_Å": {"Hf207–F201": 2.7, "C234–Al168": 2.0, "Hf207–C234": 2.72, "F201–Al168": 1.7}, "angles_deg": {"C234–Hf207–F201": 66, "Al168–F201–Hf207": 91, "Hf207–C234–Al168": 84, "F201–Al168–C234": 106}, "imaginary_wavenumber_per_cm": 34, "bonded_neighbours_Å": {"Al168": "F201 1.70, F200 1.99, O172 1.77, O173 1.92, C234 2.00", "F201": "Al168 1.70, Hf207 2.70", "Hf207": "O239 1.92, 11 C at 2.48 to 2.72, F201 2.70", "C234": "H235 1.09, H237 1.10, H236 1.10, Al168 2.00, Hf207 2.72"}, "bader_charges_e": {"Al168": 2.57, "F201": -0.89, "Hf207": 2.33, "C234": -0.76}, "gap_eV": {"r²SCAN+rVV10": 2.7, "HSE06-D3(BJ)": 3.36}, "dipole_e_Å": -1.53, "other_bonds_since_the_reactants": "O154–Al168 parted"}, {"state": "the path's end", "is": "a minimum", "energy_eV": -1.23, "lengths_Å": {"Hf207–F201": 2.13, "C234–Al168": 1.95, "Hf207–C234": 4.27, "F201–Al168": 1.85}, "bonded_neighbours_Å": {"Al168": "O172 1.80, O173 1.96, F201 1.85, F200 1.93, C234 1.95", "F201": "Al168 1.85, Hf207 2.13", "Hf207": "O239 1.92, F201 2.13, 10 C at 2.46 to 2.57", "C234": "H235 1.09, H237 1.09, H236 1.10, Al168 1.95"}, "bader_charges_e": {"Al168": 2.56, "F201": -0.85, "Hf207": 2.38, "C234": -0.7}, "gap_eV": {"r²SCAN+rVV10": 2.95, "HSE06-D3(BJ)": 3.59}, "dipole_e_Å": -1.47, "other_bonds_since_the_reactants": "O154–Al168 parted"}, {"state": "the surface after the step", "is": "a minimum", "lengths_Å": {"C234–Al168": 1.92}, "bonded_neighbours_Å": {"Al168": "O172 1.75, O173 1.82, F200 1.83, C234 1.92", "C234": "H236 1.09, H235 1.09, H237 1.09, Al168 1.92"}, "bader_charges_e": {"Al168": 2.52, "C234": -0.77}, "gap_eV": {"r²SCAN+rVV10": 4.44, "HSE06-D3(BJ)": 5.31}, "band_edges_from_the_vacuum_eV": {"r²SCAN+rVV10": {"highest_filled": -7.97, "lowest_empty": -3.53}, "HSE06-D3(BJ)": {"highest_filled": -8.66, "lowest_empty": -3.35}}, "dipole_e_Å": -2.24, "other_bonds_since_the_reactants": "Al59–F157 and Al108–O154 formed, and Al108–F157 and O154–Al168 parted"}], "notes_on_the_results": {"doubts": ["Its top has no imaginary vibration among the atoms that were moved, so it's very flat, or needs more of the face to move.", "By the surface after the step, Al59–F157 and Al108–O154 formed, and Al108–F157 parted too. The energies include that.", "Another proposed path, which might be lower, came to nothing in DFT. The path has a hump, at which no saddle was found."]}}, {"sort": "scission of its Hf–Me bond", "equation": "Hf(MeCp)₂Me(OMe) → Hf(MeCp)₂(OMe)* + Me*", "outcome": "All the structures that it had calculated, on any proposed path, were then linked to their near neighbours. The top that is given is the highest structure on the lowest such chain from the whole molecule to a product of this sort, perhaps at another site. That product lies at about -1.3 eV in r²SCAN+rVV10, but the products that are given are the first search's. Any doubts or notes on a saddle or a path are the first search's.", "doubts": ["Its top is the highest structure on the lowest way through all that DFT's search calculated, and may be no true saddle.", "Some of these results are doubtful; see the notes after them."], "values": [{"quantity": "barrier, from the bound molecule to the approximate top", "eV": {"r²SCAN+rVV10": 1.55, "HSE06-D3(BJ)": 1.6, "optB88-vdW": 1.52, "rev-vdW-DF2": 1.47, "ωB97M-V": 1.67}, "agreement": "The slab's 5 methods with dispersion span 0.20 eV, or 13% of r²SCAN+rVV10's value."}, {"quantity": "energy of the approximate top, from the reactants apart", "eV": {"r²SCAN+rVV10": -0.67, "HSE06-D3(BJ)": -0.73, "optB88-vdW": -0.83, "rev-vdW-DF2": -0.52, "ωB97M-V": -0.72}, "agreement": "The slab's 5 methods with dispersion agree on the sign, and span 0.31 eV, or 46% of r²SCAN+rVV10's value."}, {"quantity": "reaction energy with all the products on the surface, from the reactants apart", "eV": {"r²SCAN+rVV10": -1.34, "HSE06-D3(BJ)": -1.48, "optB88-vdW": -1.56, "rev-vdW-DF2": -1.2, "ωB97M-V": -1.42}, "agreement": "The slab's 5 methods with dispersion agree on the sign, and span 0.36 eV, or 27% of r²SCAN+rVV10's value."}], "notes": ["Where two minima follow each other on the path, the saddle between them wasn't located. They can differ in conformation or in bonding."], "states": [{"state": "the approximate top", "lengths_Å": {"Hf207–F201": 2.74, "C234–Al168": 2.0, "Hf207–C234": 2.72, "F201–Al168": 1.7}, "bonded_neighbours_Å": {"Al168": "F201 1.70, F200 1.97, O172 1.77, O173 1.93, C234 2.00", "F201": "Al168 1.70", "Hf207": "O239 1.92, 11 C at 2.47 to 2.72", "C234": "H235 1.09, H237 1.09, H236 1.10, Al168 2.00, Hf207 2.72"}, "bader_charges_e": {"Al168": 2.58, "F201": -0.89, "Hf207": 2.33, "C234": -0.76}, "gap_eV": {"r²SCAN+rVV10": 2.69, "HSE06-D3(BJ)": 3.34}, "dipole_e_Å": -1.5}, {"state": "the path's end", "is": "a minimum", "energy_eV": -1.34, "lengths_Å": {"Hf207–F201": 2.13, "C234–Al168": 1.95, "Hf207–C234": 4.08, "F201–Al168": 1.85}, "bonded_neighbours_Å": {"Al168": "O172 1.80, O173 1.96, F201 1.85, F200 1.92, C234 1.95", "F201": "Al168 1.85, Hf207 2.13", "Hf207": "O239 1.91, F201 2.13, 10 C at 2.47 to 2.57", "C234": "H237 1.09, H236 1.10, H235 1.10, Al168 1.95"}, "bader_charges_e": {"Al168": 2.56, "F201": -0.85, "Hf207": 2.38, "C234": -0.69, "sum over the atoms from the gas": 0.11}, "gap_eV": {"r²SCAN+rVV10": 2.89, "HSE06-D3(BJ)": 3.52}, "dipole_e_Å": -1.52, "other_bonds_since_the_reactants": "O154–Al168 parted"}], "notes_on_the_results": {"doubts": ["A stretch of that way, between two like minima, has no located saddle, and a higher one may lie there."]}}], "rates": {"about": "Rates are by transition-state theory, from each named method's energies on r²SCAN+rVV10's structures, with a value for each temperature. The spread is the range of the methods' logarithms. rev-vdW-DF2 and optB88-vdW are close kin, so their agreement shows little. Gases are ideal, with their translation, rigid rotation, symmetry number and spin. Calculated vibrations are r²SCAN+rVV10's harmonic ones, of the whole molecule and of the surface's light atoms that it engages. A small imaginary one counts as real, and any under 50 cm⁻¹ is raised to that. Estimated vibrations come from a rule of ours, which turns a gas's rigid motions into soft vibrations and is fitted to calculated ones, so their prefactors are only typical ones. On 919 calculated states, most of them outside that fit, it misses the free energy's thermal part by 12% on average (about 13-fold in a rate at 280 °C), and by far more with bulky ligands, so it's shifted to match a like calculated state where there is one. Every site is taken to cover 0.2 nm², to match the calculated one, to ignore its neighbours and to trap each molecule that strikes it while it's empty. Desorption follows from that by detailed balance. “At once” marks a constant over kT/h, about 10¹³ s⁻¹, where this theory fails and no spread is given. A reaction's rate is how fast an unreacted site is converted for good, if that were its only reaction. A product can fall back until its by-product leaves, or until a further step uses it up, which is assumed to take a second. Only the time that a site spends unreacted is counted, so a rate can exceed that step's. The rate includes the wait for a molecule, so it can't exceed the collisions, and methods that all reach that limit may still differ on the barrier. Tunnelling, other conformers and a weakly bound molecule's free gliding are left out, so the spread isn't the whole error. These are single steps on an ideal face, and not rates of growth.", "celsius": [150, 250, 350, 450], "gas_pressure_Pa": 10, "log10_collisions_with_a_site_per_second": [4.1, 4.1, 4.0, 4.0], "the_whole_molecule": {"vibrations": "calculated", "entropy_of_adsorption_J_per_mol_K_at_250_C_and_1_bar": -244, "desorption": {"log10_prefactor_per_second_at_250_C": 20.6, "arrhenius_activation_energy_eV_at_250_C": {"r²SCAN+rVV10": 2.06, "rev-vdW-DF2": 1.84, "optB88-vdW": 2.19, "HSE06-D3(BJ)": 2.17, "ωB97M-V": 2.23}, "log10_rate_constant_per_second": {"r²SCAN+rVV10": [-4.0, 0.7, 3.9, 6.2], "rev-vdW-DF2": [-1.3, 2.9, 5.8, 7.8], "optB88-vdW": [-5.5, -0.5, 2.9, 5.3], "HSE06-D3(BJ)": [-5.2, -0.3, 3.1, 5.5], "ωB97M-V": [-5.9, -0.8, 2.6, 5.1], "spread": [4.6, 3.7, 3.2, 2.7]}}, "log10_share_of_sites_taken_if_it_did_not_react": {"r²SCAN+rVV10": [0.0, 0.0, -0.2, -2.2], "rev-vdW-DF2": [0.0, 0.0, -1.7, -3.8], "optB88-vdW": [0.0, 0.0, 0.0, -1.3], "HSE06-D3(BJ)": [0.0, 0.0, 0.0, -1.5], "ωB97M-V": [0.0, 0.0, 0.0, -1.1], "spread": [0.0, 0.0, 1.7, 2.7]}}, "reactions": [{"equation": "F* + Hf(MeCp)₂Me(OMe) → OMe* + Hf(MeCp)₂MeF", "vibrations": "calculated", "over_its_transition_state_from_the_bound_molecule": {"log10_prefactor_per_second_at_250_C": 12.1, "arrhenius_activation_energy_eV_at_250_C": {"r²SCAN+rVV10": 1.15, "rev-vdW-DF2": 1.2, "optB88-vdW": 1.24, "HSE06-D3(BJ)": 1.23, "ωB97M-V": 1.23}, "log10_rate_constant_per_second": {"r²SCAN+rVV10": [-1.6, 1.0, 2.8, 4.1], "rev-vdW-DF2": [-2.1, 0.6, 2.5, 3.8], "optB88-vdW": [-2.7, 0.2, 2.1, 3.5], "HSE06-D3(BJ)": [-2.5, 0.3, 2.2, 3.6], "ωB97M-V": [-2.5, 0.3, 2.2, 3.6], "spread": [1.1, 0.8, 0.7, 0.6]}}, "log10_reverse_rate_constant_per_second": {"r²SCAN+rVV10": [6.5, 7.3, 7.9, 8.3], "rev-vdW-DF2": [6.6, 7.4, 7.9, 8.3], "optB88-vdW": [6.4, 7.2, 7.8, 8.2], "HSE06-D3(BJ)": [5.9, 6.8, 7.5, 7.9], "ωB97M-V": [6.2, 7.1, 7.6, 8.1], "spread": [0.7, 0.6, 0.4, 0.4]}, "desorption_of_its_by_product": {"log10_prefactor_per_second_at_250_C": 19.2, "arrhenius_activation_energy_eV_at_250_C": {"r²SCAN+rVV10": 1.21, "rev-vdW-DF2": 0.97, "optB88-vdW": 1.26, "HSE06-D3(BJ)": 1.28, "ωB97M-V": 1.31}, "log10_rate_constant_per_second": {"r²SCAN+rVV10": [4.8, 7.6, 9.4, 10.7], "rev-vdW-DF2": [7.7, 9.9, 11.4, 12.4], "optB88-vdW": [4.2, 7.1, 9.0, 10.4], "HSE06-D3(BJ)": [3.9, 6.9, 8.8, 10.2], "ωB97M-V": [3.6, 6.6, 8.6, 10.0], "spread": [4.1, 3.3, 2.8, 2.4]}}, "log10_chance_that_a_colliding_molecule_reacts_before_it_leaves": {"r²SCAN+rVV10": [-0.1, -0.3, -1.1, -2.1], "rev-vdW-DF2": [-0.9, -2.3, -3.3, -4.0], "optB88-vdW": [-0.1, -0.2, -0.9, -1.8], "HSE06-D3(BJ)": [-0.1, -0.2, -0.9, -1.9], "ωB97M-V": [-0.1, -0.1, -0.6, -1.5], "spread": [0.8, 2.2, 2.7, 2.5]}, "log10_rate_per_site_per_second_if_it_were_the_only_reaction": {"r²SCAN+rVV10": [-3.4, 0.8, 2.5, 1.9], "rev-vdW-DF2": [-2.1, 0.6, 0.7, 0.0], "optB88-vdW": [-4.9, -0.2, 2.0, 2.2], "HSE06-D3(BJ)": [-4.4, 0.0, 2.2, 2.1], "ωB97M-V": [-5.1, -0.3, 2.2, 2.5], "spread": [3.0, 1.1, 1.8, 2.5]}}, {"equation": "F* + Hf(MeCp)₂Me(OMe) → Me* + Hf(MeCp)₂F(OMe)", "vibrations": "calculated and estimated", "over_its_transition_state_from_the_bound_molecule": {"log10_prefactor_per_second_at_250_C": 12.1, "log10_rate_constant_per_second": {"r²SCAN+rVV10": [-6.4, -2.8, -0.4, 1.3], "rev-vdW-DF2": [-5.4, -2.1, 0.2, 1.9], "optB88-vdW": [-6.0, -2.5, -0.1, 1.6], "HSE06-D3(BJ)": [-6.9, -3.2, -0.8, 1.0], "ωB97M-V": [-7.8, -4.0, -1.4, 0.5], "spread": [2.4, 1.9, 1.6, 1.4]}}, "log10_rate_per_site_per_second_if_it_were_the_only_reaction": {"r²SCAN+rVV10": [-6.4, -2.8, -0.7, -0.9], "rev-vdW-DF2": [-5.4, -2.1, -1.5, -1.9], "optB88-vdW": [-6.2, -2.5, -0.2, 0.2], "HSE06-D3(BJ)": [-6.9, -3.2, -0.8, -0.5], "ωB97M-V": [-7.8, -4.0, -1.4, -0.6], "spread": [2.4, 1.9, 1.3, 2.1]}}, {"equation": "Hf(MeCp)₂Me(OMe) → Hf(MeCp)₂(OMe)* + Me*", "note": "An approximate top stands in for its transition state, so its rate is rough. By r²SCAN+rVV10 at 150 °C its product mostly falls back, so its rate rests on the assumed further step, and would be higher if that is quicker.", "vibrations": "calculated and estimated", "over_its_transition_state_from_the_bound_molecule": {"log10_prefactor_per_second_at_250_C": 13.7, "log10_rate_constant_per_second": {"r²SCAN+rVV10": [-4.6, -1.1, 1.3, 3.0], "rev-vdW-DF2": [-3.7, -0.4, 1.9, 3.5], "optB88-vdW": [-4.3, -0.9, 1.4, 3.1], "HSE06-D3(BJ)": [-5.2, -1.6, 0.8, 2.6], "ωB97M-V": [-6.0, -2.3, 0.3, 2.1], "spread": [2.3, 1.9, 1.6, 1.4]}}, "log10_rate_per_site_per_second_if_it_were_the_only_reaction": {"r²SCAN+rVV10": [-9.8, -7.9, -6.9, -7.9], "rev-vdW-DF2": [-8.8, -7.1, -7.7, -8.9], "optB88-vdW": [-8.7, -7.0, -5.9, -6.4], "HSE06-D3(BJ)": [-9.4, -7.6, -6.4, -6.9], "ωB97M-V": [-10.8, -8.7, -7.3, -7.4], "spread": [2.1, 1.7, 1.8, 2.5]}}]}, "run_times": ["placing of the adsorbate's starts, by geometry alone: 12 s on 4 vCPUs (Intel Xeon).", "relaxations with a learned potential, and not DFT, 2 runs (242 atoms): 3 to 79 s each on one shared H100.", "anneals by molecular dynamics, and relaxations with a learned potential, and not DFT, 4 runs (209 to 242 atoms): 42 to 85 s each on one shared H100.", "search for poses with the learned potential PET-MAD-S 1.6.0 and D3 (242 atoms): 4,167 s on 16 vCPUs (AMD EPYC).", "r²SCAN+rVV10 relaxation, with the learned potential PET-MAD choosing the steps, 18 runs (206 to 242 atoms): 90 to 773 s each on 16 vCPUs (AMD EPYC, Intel Xeon).", "r²SCAN+rVV10 single point, with a search for lower electronic states, 26 runs (206 to 242 atoms): 105 to 825 s each on 16 vCPUs (AMD EPYC, Intel Xeon).", "r²SCAN+rVV10 relaxation of a molecule in the DFT code, with the learned potential PET-MAD choosing the steps, 3 runs (32 to 36 atoms): 129 to 186 s each on 16 vCPUs (AMD EPYC, Intel Xeon).", "r²SCAN+rVV10 single point of a molecule in the DFT code, with a search for lower electronic states, 3 runs (32 to 36 atoms): 53 to 141 s each on 16 vCPUs (AMD EPYC, Intel Xeon).", "search for the step's paths with the learned potential PET-MAD and D3(BJ), 3 runs (242 atoms): 9,338 to 18,552 s each on 16 vCPUs (AMD EPYC).", "first guesses at the step's saddles with the learned potential PET-MAD and D3(BJ), 3 runs (242 atoms): 970 to 1,265 s each on 16 vCPUs (AMD EPYC).", "searches for saddles and their ends with a learned potential, and not DFT, 9 runs (242 atoms): 52 to 723 s each on one shared H100.", "turning groups about their bonds, with no energies, 3 runs: 3 to 6 s each on 4 vCPUs (AMD EPYC, Intel Xeon).", "checks of the proposed structures with the learned potential PET-MAD and D3(BJ), 3 runs (242 atoms): 1,015 to 3,467 s each on 8 vCPUs (AMD EPYC, Intel Xeon).", "r²SCAN+rVV10 search for saddles and their ends in the DFT code, with the learned potential PET-MAD choosing the steps, 3 runs (242 atoms): 4,271 to 33,560 s each on 32 vCPUs (Intel Xeon).", "rev-vdW-DF2 single point of a molecule in the DFT code, with a search for lower electronic states, 3 runs (32 to 36 atoms): 33 to 94 s each on 16 vCPUs (AMD EPYC, Intel Xeon).", "optB88-vdW single point of a molecule in the DFT code, with a search for lower electronic states, 3 runs (32 to 36 atoms): 49 to 86 s each on 16 vCPUs (AMD EPYC, Intel Xeon).", "HSE06-D3(BJ) single point of a molecule in the DFT code, with a search for lower electronic states, 3 runs (32 to 36 atoms): 80 to 174 s each on 16 vCPUs (AMD EPYC, Intel Xeon).", "ωB97M-V single point of a molecule in the DFT code, with a search for lower electronic states, 3 runs (32 to 36 atoms): 199 to 1,202 s each on 16 vCPUs (AMD EPYC, Intel Xeon).", "rev-vdW-DF2 single point, with a search for lower electronic states, 3 runs (206 to 242 atoms): 173 to 288 s each on 16 vCPUs (AMD EPYC, Intel Xeon).", "optB88-vdW single point, with a search for lower electronic states, 3 runs (206 to 242 atoms): 250 to 400 s each on 16 vCPUs (AMD EPYC, Intel Xeon).", "HSE06-D3(BJ) single point, with a search for lower electronic states, 3 runs (206 to 242 atoms): 685 to 898 s each on 16 vCPUs (AMD EPYC, Intel Xeon).", "a run of the DFT code that needed more memory, 6 runs (206 to 242 atoms): 439 to 1,246 s each on 16 vCPUs (AMD EPYC, Intel Xeon).", "ωB97M-V single point, with a search for lower electronic states, 3 runs (206 to 242 atoms): 1,055 to 1,271 s each on 32 vCPUs (AMD EPYC).", "rev-vdW-DF2 single points on 6 structures in the DFT code, with a search for lower electronic states (242 atoms): 1,134 s on 16 vCPUs (Intel Xeon).", "optB88-vdW single points on 6 structures in the DFT code, with a search for lower electronic states (242 atoms): 2,837 s on 16 vCPUs (Intel Xeon).", "HSE06-D3(BJ) single points on 6 structures in the DFT code, with a search for lower electronic states (242 atoms): 8,609 s on 16 vCPUs (Intel Xeon).", "ωB97M-V single points on 6 structures in the DFT code, with a search for lower electronic states (242 atoms): 24,411 s on 32 vCPUs (Intel Xeon).", "rev-vdW-DF2 single points on 4 structures in the DFT code, with a search for lower electronic states, 2 runs (242 atoms): 1,632 to 2,009 s each on 16 vCPUs (Intel Xeon).", "optB88-vdW single points on 4 structures in the DFT code, with a search for lower electronic states, 2 runs (242 atoms): 667 to 1,494 s each on 16 vCPUs (AMD EPYC, Intel Xeon).", "HSE06-D3(BJ) single points on 4 structures in the DFT code, with a search for lower electronic states, 2 runs (242 atoms): 2,915 to 7,673 s each on 16 vCPUs (Intel Xeon).", "ωB97M-V single points on 4 structures in the DFT code, with a search for lower electronic states, 2 runs (242 atoms): 5,738 to 18,936 s each on 32 vCPUs (AMD EPYC, Intel Xeon).", "r²SCAN+rVV10 force constants by finite differences in the DFT code, 24 runs (32 to 242 atoms): 162 to 6,348 s each on 16 vCPUs (AMD EPYC, Intel Xeon)."]}